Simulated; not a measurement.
{"material": "amorphous Sc₀.₈Ti₀.₂O₁.₆ on monolayer MoTe₂", "family": "amorphous insulators on monolayer channels", "design": {"channel": "MoTe2", "host": "Sc", "guest": "Ti", "share": 0.2, "nitrogen": 0}, "what": "one periodic stack of amorphous Sc₀.₈Ti₀.₂O₁.₆ and monolayer MoTe₂, with two interfaces", "formula": "Mo12Sc44Ti11H8O92Te24", "method": "A stack is periodic, with one perfect trigonal prismatic sheet of 12 formula units between the two faces of a film of the insulator. The film was melted and quenched alone by the learned potential PET-MAD, with every mass set to 25 u, and four hydrogens on each face, which extra anions balance (two H₂O in an oxide). Restraints kept it within 21 Å, the anions apart, and each hydrogen on an anion near its face. That potential, with D3's dispersion, laid the sheet on the film and set the stack's height. Then r²SCAN+rVV10 relaxed its atoms for up to about eight steps at Γ, and r²SCAN at one other k-point lined up the sheet and the film's middle by the potentials at their atoms. The insulator's edges are medians over 6 cells of the glass alone, which PET-MAD quenched and r²SCAN relaxed. They are from PBE0 with 1/ε∞ of exact exchange, in one snapshot of PET-MAD's zero-point and 300 K vibrations. The sheet is cut from the 2H crystal, as r²SCAN+rVV10 relaxes that. Its edges are the free sheet's in HSE06, each moved as spin–orbit coupling moves r²SCAN's. The code is our DFT code, but for the crystal, the spin–orbit shifts and the glass's ε∞, which are VASP's.", "check_against_measurements": {"summary": "This method failed its check, against 20 barriers for holes by photoemission on MoS₂ and WS₂ of one or more layers. A change of insulator was 1.31 eV off (root mean square), where 0.5 was allowed and predicting no change gives 1.28. The values were 1.0 eV off, and the worst, one each of TiO₂ and ZnO, 2.5 eV. Three changes of channel on silica were 0.95 eV off, against 0.57. Six conduction edges by internal photoemission were from 0.4 eV too low to 1.4 eV too high. These figures are from before hydrogen was tethered to the anions in the melt. The channel's gap, which the barrier for electrons subtracts, is unchecked, as are the density, the permittivity and the bonds.", "properties": {}}, "caveats": ["The barriers rest on the dipoles of the film's faces, which the potential and the assumed amount of hydrogen set, and the standard errors leave that out. The potential feels no long-range field, and nothing keeps a film unpolarised. So a stack's barriers are for the film's middle, between faces whose own can differ by 2 eV. An insulator that is grown on a sheet may meet it quite differently, and its screening of the sheet's gap isn't included.", "A stack has a gap if r²SCAN gives it over 0.3 eV at its one k-point. The others are averaged in, and the mean is unsound if they are the majority.", "By our own rule, a cell is partly crystallised if its cations' strongest Bragg peak is over half a perfect crystal's. Glassy ones have 0.15 to 0.4 of it, and some lie between.", "The hybrid's gaps of these glasses can miss those of real films by about 2 eV either way. Silica's is 9.9 eV against a measured 8.9 (Afanas'ev and Stesmans, 2000).", "The quick quench leaves defects in some films, such as molecules of water, or silicon with under four anions."], "this_stack": {"electron_barrier_ev": 1.718, "hole_barrier_ev": 2.445, "r2scan_gap_at_one_k_point_ev": 1.513}, "mean_of_all_stacks": {"electron_barrier_ev": 1.761, "hole_barrier_ev": 2.401, "percent_with_a_gap": 100.0}, "partly_crystallised": false, "strongest_bragg_peak_of_the_cations": 0.295, "closest_pair_across_without_hydrogen": {"atoms": "Te–O", "angstrom": 3.07}, "hydrogens_on_no_anion": 0, "quench_ps": 14.4, "structure_from_learned_potential": {"lattice_angstrom": [[12.271, 0.0, 0.0], [-6.135, 10.627, 0.0], [0.0, 0.0, 23.087]], "sites_fractional": [["Mo", 0.1968, 0.7225, 0.0615], ["Te", 0.865, 0.3906, 0.9834], ["Te", 0.862, 0.3857, 0.1396], ["Mo", 0.3632, 0.0567, 0.0606], ["Te", 0.0296, 0.7215, 0.9859], ["Te", 0.0313, 0.7207, 0.1415], ["Mo", 0.1962, 0.223, 0.0634], ["Te", 0.8616, 0.8817, 0.988], ["Te", 0.8628, 0.8897, 0.1415], ["Mo", 0.3628, 0.5563, 0.0628], ["Te", 0.0328, 0.2245, 0.9849], ["Te", 0.0292, 0.2225, 0.1409], ["Mo", 0.5306, 0.889, 0.0604], ["Te", 0.1972, 0.5552, 0.9838], ["Te", 0.1957, 0.5569, 0.1388], ["Mo", 0.5309, 0.3886, 0.0629], ["Te", 0.1933, 0.0556, 0.9859], ["Te", 0.199, 0.0576, 0.1404], ["Mo", 0.694, 0.7192, 0.0644], ["Te", 0.3646, 0.3902, 0.9866], ["Te", 0.3631, 0.3892, 0.1411], ["Mo", 0.8646, 0.0559, 0.0621], ["Te", 0.5296, 0.7196, 0.9843], ["Te", 0.5284, 0.7239, 0.1406], ["Mo", 0.6972, 0.2215, 0.0598], ["Te", 0.3625, 0.8886, 0.9831], ["Te", 0.3643, 0.891, 0.1379], ["Mo", 0.8633, 0.5548, 0.0632], ["Te", 0.5295, 0.2233, 0.983], ["Te", 0.5315, 0.2207, 0.1382], ["Mo", 0.031, 0.8879, 0.0648], ["Te", 0.6964, 0.5545, 0.9855], ["Te", 0.6965, 0.5541, 0.1416], ["Mo", 0.03, 0.3889, 0.062], ["Te", 0.6983, 0.054, 0.9823], ["Te", 0.6967, 0.0552, 0.1381], ["O", 0.7937, 0.4175, 0.7962], ["O", 0.6092, 0.635, 0.3604], ["Sc", 0.3174, 0.9985, 0.532], ["Sc", 0.3219, 0.1832, 0.2872], ["O", 0.4744, 0.9066, 0.7081], ["O", 0.1844, 0.4788, 0.2641], ["Sc", 0.3067, 0.9193, 0.2828], ["Sc", 0.743, 0.4668, 0.7164], ["Sc", 0.9766, 0.0032, 0.6], ["Sc", 0.4965, 0.3607, 0.5965], ["Sc", 0.5007, 0.9646, 0.6222], ["O", 0.6274, 0.5655, 0.568], ["O", 0.1218, 0.1761, 0.5718], ["Sc", 0.2288, 0.0304, 0.6604], ["O", 0.0367, 0.5016, 0.4393], ["O", 0.3606, 0.7694, 0.6121], ["O", 0.9306, 0.0225, 0.8656], ["O", 0.0592, 0.6175, 0.3294], ["O", 0.8383, 0.4228, 0.6538], ["O", 0.8807, 0.8904, 0.6696], ["O", 0.1943, 0.948, 0.8559], ["Sc", 0.0175, 0.8429, 0.4779], ["O", 0.3512, 0.2289, 0.6504], ["Ti", 0.789, 0.9132, 0.4705], ["O", 0.2444, 0.1253, 0.3648], ["O", 0.8772, 0.4653, 0.5275], ["O", 0.4723, 0.9684, 0.5337], ["Sc", 0.0232, 0.2652, 0.5581], ["Ti", 0.241, 0.0062, 0.4088], ["Sc", 0.5556, 0.0298, 0.4509], ["O", 0.7822, 0.0859, 0.2694], ["O", 0.2273, 0.2369, 0.8655], ["Sc", 0.5189, 0.272, 0.4714], ["O", 0.4557, 0.8339, 0.4389], ["O", 0.6926, 0.8572, 0.7757], ["O", 0.2493, 0.6395, 0.4948], ["O", 0.2214, 0.6075, 0.6916], ["Sc", 0.254, 0.2233, 0.5073], ["O", 0.9447, 0.3191, 0.7158], ["O", 0.6255, 0.0863, 0.3663], ["O", 0.9178, 0.0942, 0.7517], ["O", 0.2452, 0.6908, 0.8615], ["Sc", 0.7827, 0.0412, 0.8157], ["O", 0.8075, 0.8974, 0.5518], ["O", 0.3944, 0.1902, 0.542], ["O", 0.6351, 0.3543, 0.5523], ["O", 0.1837, 0.9691, 0.2724], ["Sc", 0.4892, 0.4394, 0.383], ["O", 0.4055, 0.0687, 0.4495], ["O", 0.6018, 0.8826, 0.5936], ["Sc", 0.4849, 0.5298, 0.5075], ["Sc", 0.0697, 0.2254, 0.8236], ["O", 0.7025, 0.0036, 0.4792], ["Ti", 0.2, 0.6138, 0.3007], ["Sc", 0.9404, 0.3755, 0.7955], ["O", 0.906, 0.7071, 0.5557], ["O", 0.2899, 0.8977, 0.3681], ["Ti", 0.9913, 0.7481, 0.6253], ["O", 0.1236, 0.4088, 0.8083], ["Sc", 0.7602, 0.7487, 0.7275], ["O", 0.9719, 0.0895, 0.3557], ["O", 0.3838, 0.3201, 0.4489], ["O", 0.3793, 0.3668, 0.3104], ["O", 0.2856, 0.7523, 0.259], ["O", 0.0703, 0.8977, 0.3934], ["Ti", 0.9922, 0.0043, 0.73], ["O", 0.1106, 0.3894, 0.6183], ["O", 0.4188, 0.655, 0.7614], ["O", 0.8433, 0.6326, 0.3461], ["O", 0.106, 0.101, 0.675], ["Sc", 0.7634, 0.3185, 0.5857], ["O", 0.977, 0.7211, 0.8442], ["Ti", 0.6615, 0.2548, 0.3651], ["O", 0.7135, 0.8758, 0.3871], ["Sc", 0.055, 0.9944, 0.3181], ["Sc", 0.8182, 0.1545, 0.6905], ["Sc", 0.6444, 0.7384, 0.591], ["O", 0.6764, 0.5792, 0.7611], ["O", 0.1794, 0.8153, 0.488], ["Ti", 0.5298, 0.825, 0.7627], ["Sc", 0.4351, 0.7695, 0.5321], ["Sc", 0.2102, 0.4868, 0.4367], ["O", 0.8386, 0.7941, 0.444], ["O", 0.873, 0.8489, 0.3079], ["O", 0.1124, 0.0731, 0.7909], ["O", 0.8525, 0.2415, 0.5355], ["O", 0.3428, 0.0851, 0.7359], ["Sc", 0.7561, 0.5448, 0.5179], ["Sc", 0.0369, 0.4827, 0.6692], ["O", 0.5416, 0.2946, 0.3736], ["O", 0.8801, 0.6594, 0.6897], ["O", 0.6146, 0.4833, 0.4594], ["Sc", 0.5206, 0.0701, 0.7658], ["Sc", 0.4991, 0.5169, 0.736], ["O", 0.6997, 0.096, 0.7595], ["O", 0.1839, 0.0322, 0.4833], ["Sc", 0.232, 0.3077, 0.6366], ["O", 0.6905, 0.2664, 0.2832], ["O", 0.4353, 0.0784, 0.8361], ["Sc", 0.2057, 0.3412, 0.2974], ["Sc", 0.2755, 0.7661, 0.4246], ["O", 0.8813, 0.2148, 0.4066], ["O", 0.9351, 0.8471, 0.7722], ["Ti", 0.0174, 0.1993, 0.4149], ["Sc", 0.299, 0.1237, 0.8208], ["Sc", 0.3086, 0.8661, 0.842], ["O", 0.3554, 0.3819, 0.5625], ["O", 0.0791, 0.6623, 0.6136], ["Sc", 0.7789, 0.0555, 0.3506], ["O", 0.2295, 0.7871, 0.7641], ["O", 0.4177, 0.3299, 0.7757], ["Sc", 0.7463, 0.0463, 0.5641], ["O", 0.1146, 0.8459, 0.6894], ["O", 0.897, 0.1163, 0.6183], ["Sc", 0.0628, 0.6202, 0.5139], ["Ti", 0.4552, 0.2589, 0.7176], ["O", 0.6813, 0.1317, 0.6245], ["O", 0.1588, 0.1734, 0.2663], ["O", 0.351, 0.4576, 0.6809], ["Sc", 0.8612, 0.3379, 0.4611], ["O", 0.4014, 0.5394, 0.4316], ["Ti", 0.7801, 0.7551, 0.3657], ["O", 0.664, 0.2321, 0.4544], ["Sc", 0.2191, 0.604, 0.787], ["O", 0.0264, 0.555, 0.7554], ["O", 0.0862, 0.9212, 0.5906], ["Sc", 0.2496, 0.785, 0.6729], ["O", 0.1416, 0.3456, 0.3748], ["O", 0.9495, 0.6524, 0.4527], ["O", 0.2815, 0.6343, 0.3712], ["O", 0.4361, 0.1046, 0.2671], ["O", 0.5685, 0.4197, 0.678], ["O", 0.5955, 0.2468, 0.7296], ["O", 0.9015, 0.2186, 0.8435], ["O", 0.3345, 0.9707, 0.6227], ["O", 0.5936, 0.7361, 0.4884], ["O", 0.5909, 0.6894, 0.6776], ["O", 0.8162, 0.4034, 0.3838], ["O", 0.1228, 0.3146, 0.4821], ["O", 0.4502, 0.6309, 0.5739], ["O", 0.4986, 0.9, 0.821], ["Sc", 0.3858, 0.6294, 0.6561], ["O", 0.9461, 0.0568, 0.4715], ["Ti", 0.9433, 0.5668, 0.3861], ["Sc", 0.5267, 0.722, 0.4082], ["Sc", 0.0273, 0.7219, 0.7584], ["Sc", 0.0211, 0.9122, 0.8485], ["H", 0.752, 0.1436, 0.2611], ["H", 0.5281, 0.1532, 0.2676], ["H", 0.8826, 0.6668, 0.3092], ["H", 0.7279, 0.3476, 0.2651], ["H", 0.286, 0.3154, 0.8837], ["H", 0.7163, 0.37, 0.8175], ["H", 0.9186, 0.0391, 0.9052], ["H", 0.0137, 0.6879, 0.8708]]}, "structure_after_r2scan": {"lattice_angstrom": [[12.271, 0.0, 0.0], [-6.135, 10.627, 0.0], [0.0, 0.0, 23.087]], "sites_fractional": [["Mo", 0.2299, 0.7432, 0.0618], ["Te", 0.9005, 0.4176, 0.984], ["Te", 0.8968, 0.4113, 0.1383], ["Mo", 0.4011, 0.0858, 0.0607], ["Te", 0.0665, 0.7478, 0.9862], ["Te", 0.0672, 0.7446, 0.1429], ["Mo", 0.2283, 0.2464, 0.0627], ["Te", 0.9009, 0.9058, 0.9906], ["Te", 0.8991, 0.9144, 0.1409], ["Mo", 0.3993, 0.585, 0.0623], ["Te", 0.0654, 0.2485, 0.9837], ["Te", 0.0628, 0.2477, 0.1408], ["Mo", 0.5678, 0.9127, 0.0602], ["Te", 0.2328, 0.5799, 0.9826], ["Te", 0.2317, 0.5806, 0.1399], ["Mo", 0.5691, 0.4138, 0.0619], ["Te", 0.2305, 0.0818, 0.9857], ["Te", 0.2385, 0.0869, 0.141], ["Mo", 0.7267, 0.7408, 0.0644], ["Te", 0.3989, 0.4152, 0.9864], ["Te", 0.3991, 0.415, 0.1392], ["Mo", 0.8989, 0.0823, 0.0615], ["Te", 0.5665, 0.7454, 0.9832], ["Te", 0.5639, 0.7489, 0.1417], ["Mo", 0.7298, 0.2448, 0.059], ["Te", 0.3968, 0.913, 0.9842], ["Te", 0.3997, 0.9155, 0.137], ["Mo", 0.898, 0.5833, 0.0632], ["Te", 0.5654, 0.2491, 0.9812], ["Te", 0.5682, 0.2473, 0.1389], ["Mo", 0.0724, 0.9139, 0.066], ["Te", 0.7322, 0.5807, 0.9842], ["Te", 0.7308, 0.5779, 0.1424], ["Mo", 0.0676, 0.4146, 0.0616], ["Te", 0.732, 0.0779, 0.9815], ["Te", 0.7309, 0.0807, 0.1379], ["O", 0.7841, 0.4126, 0.7942], ["O", 0.5975, 0.6251, 0.3605], ["Sc", 0.3085, 0.9909, 0.5317], ["Sc", 0.3091, 0.1741, 0.2829], ["O", 0.462, 0.8976, 0.7078], ["O", 0.1714, 0.4705, 0.2642], ["Sc", 0.298, 0.9123, 0.2813], ["Sc", 0.736, 0.4641, 0.7153], ["Sc", 0.9682, 0.9965, 0.6002], ["Sc", 0.4895, 0.3556, 0.5966], ["Sc", 0.4942, 0.96, 0.6219], ["O", 0.6221, 0.5617, 0.5684], ["O", 0.115, 0.1703, 0.5725], ["Sc", 0.2208, 0.025, 0.6603], ["O", 0.0284, 0.4946, 0.4392], ["O", 0.3524, 0.764, 0.6118], ["O", 0.9212, 0.0208, 0.8648], ["O", 0.0555, 0.6157, 0.331], ["O", 0.831, 0.4197, 0.6531], ["O", 0.8718, 0.8869, 0.6704], ["O", 0.1841, 0.9465, 0.8565], ["Sc", 0.0108, 0.8368, 0.4763], ["O", 0.3437, 0.2233, 0.65], ["Ti", 0.7782, 0.9032, 0.4714], ["O", 0.239, 0.1165, 0.3619], ["O", 0.8691, 0.459, 0.5269], ["O", 0.4632, 0.9603, 0.5335], ["Sc", 0.0152, 0.258, 0.5585], ["Ti", 0.2349, 0.0006, 0.4077], ["Sc", 0.5461, 0.0214, 0.45], ["O", 0.7826, 0.0849, 0.2714], ["O", 0.2249, 0.2392, 0.8648], ["Sc", 0.5106, 0.265, 0.4711], ["O", 0.4448, 0.8255, 0.4386], ["O", 0.6839, 0.8527, 0.7775], ["O", 0.2398, 0.6322, 0.4946], ["O", 0.215, 0.6041, 0.6925], ["Sc", 0.2463, 0.2161, 0.5076], ["O", 0.9337, 0.3149, 0.7161], ["O", 0.6188, 0.0787, 0.3665], ["O", 0.908, 0.0902, 0.7512], ["O", 0.2306, 0.6861, 0.8626], ["Sc", 0.7745, 0.0388, 0.8159], ["O", 0.7981, 0.8885, 0.5527], ["O", 0.386, 0.1837, 0.542], ["O", 0.6272, 0.3483, 0.5522], ["O", 0.1727, 0.9594, 0.2705], ["Sc", 0.4756, 0.4283, 0.382], ["O", 0.3981, 0.0622, 0.4498], ["O", 0.5943, 0.8774, 0.5944], ["Sc", 0.4795, 0.5271, 0.508], ["Sc", 0.0628, 0.2233, 0.825], ["O", 0.6911, 0.9938, 0.4793], ["Ti", 0.193, 0.6074, 0.3007], ["Sc", 0.9333, 0.374, 0.7957], ["O", 0.9016, 0.7018, 0.5552], ["O", 0.2834, 0.8921, 0.3673], ["Ti", 0.9848, 0.741, 0.6254], ["O", 0.1166, 0.4055, 0.8072], ["Sc", 0.7518, 0.7477, 0.7292], ["O", 0.9632, 0.0784, 0.3584], ["O", 0.3718, 0.3066, 0.4468], ["O", 0.3642, 0.3552, 0.3094], ["O", 0.2795, 0.7459, 0.2593], ["O", 0.0636, 0.8905, 0.3925], ["Ti", 0.9847, 0.0022, 0.7304], ["O", 0.102, 0.3833, 0.6187], ["O", 0.41, 0.6516, 0.7625], ["O", 0.8348, 0.6254, 0.3474], ["O", 0.0991, 0.0968, 0.6752], ["Sc", 0.7564, 0.3138, 0.5854], ["O", 0.9704, 0.7191, 0.8447], ["Ti", 0.6539, 0.2476, 0.3646], ["O", 0.7028, 0.8658, 0.3879], ["Sc", 0.0454, 0.9847, 0.3168], ["Sc", 0.8095, 0.1494, 0.6906], ["Sc", 0.6368, 0.7335, 0.5921], ["O", 0.6699, 0.5763, 0.7608], ["O", 0.1712, 0.8084, 0.4875], ["Ti", 0.5206, 0.8209, 0.7639], ["Sc", 0.4249, 0.763, 0.532], ["Sc", 0.2017, 0.4779, 0.4366], ["O", 0.8299, 0.7868, 0.4438], ["O", 0.8617, 0.8402, 0.308], ["O", 0.1034, 0.0727, 0.792], ["O", 0.845, 0.2355, 0.5354], ["O", 0.3319, 0.0794, 0.7362], ["Sc", 0.748, 0.5387, 0.5178], ["Sc", 0.0307, 0.4787, 0.6695], ["O", 0.5357, 0.29, 0.3737], ["O", 0.8742, 0.6553, 0.6901], ["O", 0.603, 0.4752, 0.4605], ["Sc", 0.5078, 0.0622, 0.7659], ["Sc", 0.4918, 0.5099, 0.7361], ["O", 0.6869, 0.0848, 0.7582], ["O", 0.1757, 0.0253, 0.4825], ["Sc", 0.2254, 0.303, 0.6366], ["O", 0.6849, 0.2583, 0.2832], ["O", 0.4254, 0.0757, 0.8361], ["Sc", 0.1901, 0.33, 0.2966], ["Sc", 0.2647, 0.7571, 0.423], ["O", 0.8727, 0.206, 0.4077], ["O", 0.9289, 0.8452, 0.7724], ["Ti", 0.0086, 0.19, 0.4165], ["Sc", 0.2906, 0.1225, 0.8212], ["Sc", 0.2969, 0.8624, 0.8443], ["O", 0.3491, 0.377, 0.562], ["O", 0.0717, 0.6548, 0.6131], ["Sc", 0.772, 0.0473, 0.3518], ["O", 0.2222, 0.7853, 0.7653], ["O", 0.4128, 0.3257, 0.7758], ["Sc", 0.7388, 0.0405, 0.5636], ["O", 0.1081, 0.8394, 0.6889], ["O", 0.8895, 0.1104, 0.6179], ["Sc", 0.0548, 0.6139, 0.5144], ["Ti", 0.4467, 0.2523, 0.7173], ["O", 0.6742, 0.1264, 0.624], ["O", 0.1428, 0.1609, 0.2666], ["O", 0.3437, 0.4532, 0.6808], ["Sc", 0.8522, 0.3306, 0.4607], ["O", 0.3925, 0.5301, 0.4323], ["Ti", 0.7685, 0.7469, 0.3658], ["O", 0.6557, 0.2247, 0.4543], ["Sc", 0.2118, 0.601, 0.7878], ["O", 0.0201, 0.5525, 0.7554], ["O", 0.0799, 0.9161, 0.5911], ["Sc", 0.2455, 0.7827, 0.6741], ["O", 0.132, 0.3356, 0.3753], ["O", 0.9417, 0.6455, 0.4527], ["O", 0.2751, 0.6261, 0.3711], ["O", 0.427, 0.0986, 0.2664], ["O", 0.5609, 0.4147, 0.6783], ["O", 0.5847, 0.2372, 0.7286], ["O", 0.8935, 0.2171, 0.8421], ["O", 0.3276, 0.966, 0.6228], ["O", 0.5842, 0.7293, 0.4883], ["O", 0.5826, 0.6845, 0.6786], ["O", 0.8081, 0.3963, 0.384], ["O", 0.1156, 0.307, 0.4825], ["O", 0.4433, 0.6261, 0.5746], ["O", 0.4858, 0.8948, 0.8215], ["Sc", 0.3788, 0.6257, 0.6564], ["O", 0.9351, 0.0496, 0.4745], ["Ti", 0.9364, 0.5604, 0.3862], ["Sc", 0.5157, 0.7133, 0.4074], ["Sc", 0.0209, 0.719, 0.759], ["Sc", 0.0109, 0.9091, 0.8495], ["H", 0.7499, 0.1406, 0.2628], ["H", 0.5189, 0.1477, 0.2665], ["H", 0.8743, 0.6595, 0.3104], ["H", 0.7245, 0.3382, 0.2635], ["H", 0.285, 0.3176, 0.8828], ["H", 0.7078, 0.3636, 0.816], ["H", 0.9064, 0.0353, 0.9044], ["H", 0.0093, 0.6887, 0.8717]]}, "definitions": "The barrier for holes is the channel's valence edge less the insulator's, and that for electrons is the insulator's conduction edge less the channel's. By our own rule, the glass's valence edge passes over one filled level for every 20 anions, which in oxides usually puts it 0.2 to 0.7 eV under the highest, and with nitrogen can put it further. Its conduction edge passes over up to as many empty levels that are spread over fewer than ten atoms.", "run_times": ["r²SCAN and HSE06 on the channel in our DFT code, 2 runs (3 to 12 atoms): 17 to 235 s each on 16 vCPUs (AMD EPYC, Intel Xeon).", "melt, quench and vibrations of the glass with PET-MAD, 6 runs (104 atoms): 1,713 to 5,032 s each on 4 vCPUs (AMD EPYC).", "r²SCAN relaxation of the glass in our DFT code, 6 runs (104 atoms): 136 to 363 s each on 16 vCPUs (AMD EPYC).", "levels of the glass in our DFT code, once with HSE06 and twice with dielectric-dependent PBE0, 6 runs (104 atoms): 237 to 515 s each on 16 vCPUs (AMD EPYC, Intel Xeon).", "melt and quench of the film with PET-MAD, 16 runs (155 atoms): 1,728 to 3,609 s each on 4 vCPUs (AMD EPYC).", "relaxation of the sheet on the film with PET-MAD and D3, 16 runs (191 atoms): 370 to 751 s each on 4 vCPUs (AMD EPYC, Intel Xeon).", "r²SCAN+rVV10 relaxation of the stack in our DFT code, 16 runs (191 atoms): 115 to 387 s each on 16 vCPUs (AMD EPYC, Intel Xeon)."]}